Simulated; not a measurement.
{"series": "Ions by the loss of PH3 from MH(PH3), in the gas", "what_changes": "the central atom, M", "about": "These values are gathered from the members' own records, and the series may have further members that aren't given here. A pair of members is compared in the methods that have both. The methods disagree on it if two put it in opposite orders, each by more than any stated margin, and it's otherwise too close to tell if one is within that margin. Signs are counted likewise. A percentage is null where the mean size is within the margin. Agreement between methods doesn't show that they're right.", "quantities": [{"quantity": "the threshold at 0 K of dissociative ionisation, in eV", "methods_and_checks": ["A threshold is the least energy that an electron has to bring for the parts at rest, with no barrier or resonance calculated, and a negative one means that the step gives out energy. Single points in PySCF, in a triple-zeta basis with diffuse functions (quadruple zeta for CCSD(T)), on ωB97X-D3(BJ) structures, with a shared spin–orbit shift and, unless the value is vertical, zero-point energy. A member may never have been made. Each ion has the lowest form that any start reached. Other isomers weren't searched for, and may lie lower. The check that follows covers only the members that are marked as within it. On 16 measured thresholds of dissociative ionisation (of halomethanes, three hydrides and three carbonyls), ωB97M-V is off by a mean of 0.25 eV (2.1%), which passes the limit of 3% that was set beforehand, as do its trends."], "members": [{"member": "e⁻ + BH(PH3) → BH⁺ + PH3 + 2 e⁻", "ωB97M-V": 10.47, "PBE0-D3(BJ)": 10.91, "r²SCAN-D4": 10.97, "B2GP-PLYP-D3(BJ)": 10.43, "CCSD(T)": 10.45}, {"member": "e⁻ + AlH(PH3) → AlH⁺ + PH3 + 2 e⁻", "ωB97M-V": 8.39, "PBE0-D3(BJ)": 8.49, "r²SCAN-D4": 8.38, "B2GP-PLYP-D3(BJ)": 8.36, "CCSD(T)": 8.5}, {"member": "e⁻ + GaH(PH3) → GaH⁺ + PH3 + 2 e⁻", "ωB97M-V": 8.63, "PBE0-D3(BJ)": 8.67, "r²SCAN-D4": 8.66, "B2GP-PLYP-D3(BJ)": 8.61, "CCSD(T)": 8.67}], "agreement": {"margin": 0.05, "all methods": {"on_each_member's_sign": {"agree": 3, "disagree": 0}, "on_each_pair's_order": {"agree": 3, "disagree": 0}}, "PBE0-D3(BJ) against ωB97M-V": {"on_each_member's_sign": {"agree": 3, "disagree": 0}, "on_each_pair's_order": {"agree": 3, "disagree": 0}, "mean_difference": 0.193, "mean_absolute_difference_as_percent_of_the_mean_size": 2.1, "mean_absolute_difference_in_changes_between_members_as_percent_of_their_mean_size": 19.2}, "r²SCAN-D4 against ωB97M-V": {"on_each_member's_sign": {"agree": 3, "disagree": 0}, "on_each_pair's_order": {"agree": 3, "disagree": 0}, "mean_difference": 0.173, "mean_absolute_difference_as_percent_of_the_mean_size": 2.0, "mean_absolute_difference_in_changes_between_members_as_percent_of_their_mean_size": 24.5}, "B2GP-PLYP-D3(BJ) against ωB97M-V": {"on_each_member's_sign": {"agree": 3, "disagree": 0}, "on_each_pair's_order": {"agree": 3, "disagree": 0}, "mean_difference": -0.03, "mean_absolute_difference_as_percent_of_the_mean_size": 0.3, "mean_absolute_difference_in_changes_between_members_as_percent_of_their_mean_size": 1.0}, "CCSD(T) against ωB97M-V": {"on_each_member's_sign": {"agree": 3, "disagree": 0}, "on_each_pair's_order": {"agree": 3, "disagree": 0}, "mean_difference": 0.0433, "mean_absolute_difference_as_percent_of_the_mean_size": 0.6, "mean_absolute_difference_in_changes_between_members_as_percent_of_their_mean_size": 6.3}}}, {"quantity": "the threshold at 0 K of dissociative attachment, with the electron on what remains, in eV", "methods_and_checks": ["A threshold is the least energy that an electron has to bring for the parts at rest, with no barrier or resonance calculated, and a negative one means that the step gives out energy. Single points in PySCF, in a triple-zeta basis with diffuse functions (quadruple zeta for CCSD(T)), on ωB97X-D3(BJ) structures, with a shared spin–orbit shift and, unless the value is vertical, zero-point energy. A member may never have been made. Each ion has the lowest form that any start reached. Other isomers weren't searched for, and may lie lower. Thresholds of attachment aren't checked against measurements."], "members": [{"member": "e⁻ + BH(PH3) → BH⁻ + PH3", "ωB97M-V": 0.59, "PBE0-D3(BJ)": 1.0, "r²SCAN-D4": 1.08, "B2GP-PLYP-D3(BJ)": 0.77, "CCSD(T)": 0.57}, {"member": "e⁻ + AlH(PH3) → AlH⁻ + PH3", "ωB97M-V": 0.14, "PBE0-D3(BJ)": 0.04, "r²SCAN-D4": -0.05, "B2GP-PLYP-D3(BJ)": 0.13, "CCSD(T)": 0.01}, {"member": "e⁻ + GaH(PH3) → GaH⁻ + PH3", "ωB97M-V": 0.13, "PBE0-D3(BJ)": 0.1, "r²SCAN-D4": 0.02, "B2GP-PLYP-D3(BJ)": 0.19, "CCSD(T)": 0.07}], "agreement": {"margin": 0.05, "all methods": {"on_each_member's_sign": {"agree": 1, "disagree": 0, "too_close_to_tell": 2}, "on_each_pair's_order": {"agree": 2, "disagree": 0, "too_close_to_tell": 1}}, "PBE0-D3(BJ) against ωB97M-V": {"on_each_member's_sign": {"agree": 2, "disagree": 0, "too_close_to_tell": 1}, "on_each_pair's_order": {"agree": 2, "disagree": 0, "too_close_to_tell": 1}, "mean_difference": 0.0933, "mean_absolute_difference_as_percent_of_the_mean_size": 62.8, "mean_absolute_difference_in_changes_between_members_as_percent_of_their_mean_size": 110.9}, "r²SCAN-D4 against ωB97M-V": {"on_each_member's_sign": {"agree": 1, "disagree": 0, "too_close_to_tell": 2}, "on_each_pair's_order": {"agree": 2, "disagree": 0, "too_close_to_tell": 1}, "mean_difference": 0.0633, "mean_absolute_difference_as_percent_of_the_mean_size": 91.9, "mean_absolute_difference_in_changes_between_members_as_percent_of_their_mean_size": 147.8}, "B2GP-PLYP-D3(BJ) against ωB97M-V": {"on_each_member's_sign": {"agree": 3, "disagree": 0}, "on_each_pair's_order": {"agree": 2, "disagree": 0, "too_close_to_tell": 1}, "mean_difference": 0.0767, "mean_absolute_difference_as_percent_of_the_mean_size": 29.1, "mean_absolute_difference_in_changes_between_members_as_percent_of_their_mean_size": 41.3}, "CCSD(T) against ωB97M-V": {"on_each_member's_sign": {"agree": 2, "disagree": 0, "too_close_to_tell": 1}, "on_each_pair's_order": {"agree": 2, "disagree": 0, "too_close_to_tell": 1}, "mean_difference": -0.07, "mean_absolute_difference_as_percent_of_the_mean_size": 24.4, "mean_absolute_difference_in_changes_between_members_as_percent_of_their_mean_size": 23.9}}}]}